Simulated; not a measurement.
{"formula": "YOF", "space_group": "R-3m", "property": "a dopant's or impurity's charge states, levels and formation energy", "of": {"defect": "interstitial Fe"}, "series": ["Guests between the atoms in YOF (R-3m)", "Fe between the atoms in different crystals"], "results": {"r²SCAN": {"method": {"name": "r²SCAN supercell at one k-point, searched from several starting structures in PBEsol, corrected for its size, and set against HSE06's band edges", "program": "VASP 6.6.1 for the supercells and the alignment of the band edges, and our DFT code for the host's permittivities, gap in HSE06 and competing phases, with our own scripts for the search, the relaxations and the size correction", "known_error": "As it's run here, against 10 measured levels of interstitials (all in Si or Ge), this method was 0.08 eV off on average, or 7% of the gap (18% at worst), where guessing mid-gap is 27% off. Any that it didn't find in the gap (2) count as at its edge. That passed our mark. The tests of the method as it's run here weren't blind: the calculation, and our rules for which values count, were refined after results on those cases had been seen, though nothing was fitted to them. Formation energies were checked only for 8 interstitial 3d metals in Si, and were 0.43 eV (16%) from measured ones on average, and mostly too low.", "formation_energies": "They are VASP's, all lowered by 0.05 eV, which is our DFT code's difference from it on single points at a charge of +1, each with its own elements. That is because VASP's PAW files here are lighter. At a charge of +4 the shifted energy still lies about 0.23 eV above our DFT code's."}, "values": {"host_band_gap_in_HSE06_eV": 6.64, "stable_charges": [4, 3, 2, 1, 0, -1, -2, -3, -4], "further_charges_may_be_stable": true, "transition_levels": [{"charges": "+4/+3", "above_valence_band_eV": 0.84, "below_conduction_band_eV": 5.8}, {"charges": "+3/+2", "above_valence_band_eV": 1.12, "below_conduction_band_eV": 5.52}, {"charges": "+2/+1", "above_valence_band_eV": 2.9, "below_conduction_band_eV": 3.73}, {"charges": "+1/0", "above_valence_band_eV": 5.51, "below_conduction_band_eV": 1.13}, {"charges": "0/-1", "above_valence_band_eV": 6.23, "below_conduction_band_eV": 0.41}, {"charges": "-1/-2", "above_valence_band_eV": 6.26, "below_conduction_band_eV": 0.38}, {"charges": "-2/-3", "above_valence_band_eV": 6.29, "below_conduction_band_eV": 0.35}, {"charges": "-3/-4", "above_valence_band_eV": 6.6, "below_conduction_band_eV": 0.04}], "formation_energy_with_fermi_level_at_valence_band_top_eV": {"+4": -4.84, "+3": -4.0, "+2": -2.88, "+1": 0.03, "0": 5.54, "-1": 11.77, "-2": 18.03, "-3": 24.32, "-4": 30.91}, "formation_energy_with_fermi_level_in_mid_gap_eV": 3.35, "growth_for_these_energies": {"favours_the_defect": "most", "chemical_potentials_from_elements_at_0_K_eV": {"Fe": 0.0}, "in_equilibrium_with": ["elemental Fe"]}, "unpaired_electrons": {"+4": 4, "+3": null, "+2": 4, "+1": 3, "0": 2, "-1": 3, "-2": 4, "-3": 3, "-4": 2}}, "bader_charges": {"method": "Bader's partition of r²SCAN's density in our DFT code, on VASP's structures and spins, in units of e. They are usually much smaller than formal charges.", "doubt": "For this defect, or for many in silicon, our DFT code warned of the partition, or left some electrons in basins without a nucleus. So all these charges may be far off.", "by_the_cell's_charge": {"+4": {"guest": 1.73, "nearest_neighbours": [{"element": "O", "count": 5, "mean_charge": -1.25, "in_the_perfect_crystal": -1.44}]}, "+3": {"guest": 1.39, "nearest_neighbours": [{"element": "O", "count": 6, "mean_charge": -1.32, "in_the_perfect_crystal": -1.44}]}, "+2": {"guest": 1.4, "nearest_neighbours": [{"element": "O", "count": 2, "mean_charge": -1.4, "in_the_perfect_crystal": -1.44}, {"element": "F", "count": 6, "mean_charge": -0.84, "in_the_perfect_crystal": -0.85}]}, "+1": {"guest": 0.92, "nearest_neighbours": [{"element": "O", "count": 2, "mean_charge": -1.43, "in_the_perfect_crystal": -1.44}, {"element": "F", "count": 6, "mean_charge": -0.85, "in_the_perfect_crystal": -0.85}]}, "0": {"guest": 0.42, "nearest_neighbours": [{"element": "Y", "count": 6, "mean_charge": 2.21, "in_the_perfect_crystal": 2.29}, {"element": "O", "count": 6, "mean_charge": -1.42, "in_the_perfect_crystal": -1.44}, {"element": "F", "count": 2, "mean_charge": -0.85, "in_the_perfect_crystal": -0.85}]}, "−1": {"guest": 0.05, "nearest_neighbours": [{"element": "Y", "count": 3, "mean_charge": 2.16, "in_the_perfect_crystal": 2.29}, {"element": "O", "count": 5, "mean_charge": -1.43, "in_the_perfect_crystal": -1.44}]}, "−2": {"guest": 0.03, "nearest_neighbours": [{"element": "Y", "count": 3, "mean_charge": 2.14, "in_the_perfect_crystal": 2.29}, {"element": "O", "count": 3, "mean_charge": -1.43, "in_the_perfect_crystal": -1.44}, {"element": "F", "count": 1, "mean_charge": -0.85, "in_the_perfect_crystal": -0.85}]}, "−3": {"guest": 0.02, "nearest_neighbours": [{"element": "Y", "count": 2, "mean_charge": 2.13, "in_the_perfect_crystal": 2.29}, {"element": "O", "count": 3, "mean_charge": -1.43, "in_the_perfect_crystal": -1.44}, {"element": "F", "count": 1, "mean_charge": -0.86, "in_the_perfect_crystal": -0.85}]}, "−4": {"guest": -0.27, "nearest_neighbours": [{"element": "Y", "count": 3, "mean_charge": 2.09, "in_the_perfect_crystal": 2.29}, {"element": "O", "count": 3, "mean_charge": -1.44, "in_the_perfect_crystal": -1.44}, {"element": "F", "count": 1, "mean_charge": -0.85, "in_the_perfect_crystal": -0.85}]}}}, "second_code": {"method": "Our DFT code repeated the stable states in r²SCAN as single points on VASP's structures and spins, with its own PAW files and its own energies of the elements. It then searched each for a lower electronic state, with the spin free and the atoms held. The structures, the band edges, any change in a larger supercell and any hydrogen-like estimate are taken from the first calculation, so those aren't checked.", "levels_above_valence_band": {"(+4/+3)": {"VASP_eV": 0.84, "dft_eV": 0.95, "difference_as_percent_of_the_gap": 1.7}, "(+3/+2)": {"VASP_eV": 1.12, "dft_eV": 1.21, "difference_as_percent_of_the_gap": 1.3}, "(+2/+1)": {"VASP_eV": 2.9, "dft_eV": 2.94, "difference_as_percent_of_the_gap": 0.6}, "(+1/0)": {"VASP_eV": 5.51, "dft_eV": 5.51, "difference_as_percent_of_the_gap": 0.0}, "(0/−1)": {"VASP_eV": 6.23, "dft_eV": 6.23, "difference_as_percent_of_the_gap": 0.0}, "(−1/−2)": {"VASP_eV": 6.26, "dft_eV": 6.22, "difference_as_percent_of_the_gap": -0.5}, "(−2/−3)": {"VASP_eV": 6.29, "dft_eV": 6.25, "difference_as_percent_of_the_gap": -0.6}, "(−3/−4)": {"VASP_eV": 6.6, "dft_eV": 6.55, "difference_as_percent_of_the_gap": -0.7}}, "formation_energy_from_the_elements_in_mid_gap": {"VASP_eV": 3.4, "dft_eV": 3.35, "difference_as_percent": -1.5}, "search_by_charge": {"+4": "It found no state more than 0.05 eV lower.", "+3": "It found no state more than 0.05 eV lower.", "+2": "It found no state more than 0.05 eV lower.", "+1": "It found no state more than 0.05 eV lower.", "0": "It found no state more than 0.05 eV lower.", "−1": "It found no state more than 0.05 eV lower.", "−2": "It found no state more than 0.05 eV lower.", "−3": "It found no state more than 0.05 eV lower.", "−4": "It found no state more than 0.05 eV lower."}}}, "HSE06": {"method": {"name": "HSE06 supercell at one k-point, with the atoms relaxed from where r²SCAN left them after a search in PBEsol, and also from where the other hybrid did, and corrected for its size", "program": "Our DFT code, after the semilocal runs in VASP 6.6.1, with our own scripts for the search, the relaxations and the size correction", "known_error": "As it's run here, against 9 measured levels of interstitials (all in Si or Ge), this method was 0.13 eV off on average, or 12% of the gap (28% at worst), where guessing mid-gap is 26% off. Any that it didn't find in the gap (2) count as at its edge. That missed our pass mark, since it lacked over a fifth of the levels. It gave no value for 1 more. The tests of the method as it's run here weren't blind: the calculation, and our rules for which values count, were refined after results on those cases had been seen, though nothing was fitted to them."}, "values": {"host_band_gap_eV": 6.64, "stable_charges": [4, 3, 2, 1, 0, -1, -3], "further_charges_may_be_stable": true, "transition_levels": [{"charges": "+4/+3", "above_valence_band_eV": 0.72, "below_conduction_band_eV": 5.92}, {"charges": "+3/+2", "above_valence_band_eV": 0.82, "below_conduction_band_eV": 5.82}, {"charges": "+2/+1", "above_valence_band_eV": 3.2, "below_conduction_band_eV": 3.44}, {"charges": "+1/0", "above_valence_band_eV": 5.95, "below_conduction_band_eV": 0.69}, {"charges": "0/-1", "above_valence_band_eV": 6.22, "below_conduction_band_eV": 0.41}, {"charges": "-1/-3", "above_valence_band_eV": 6.34, "below_conduction_band_eV": 0.29}], "capture_of_a_carrier": {"charge_before": 2, "captures": "electron", "zero_phonon_line_eV": 3.44, "relaxation_energy_eV": 1.19, "mean_phonon_energy_meV": 55, "huang_rhys_factor": 21.7, "classical_barrier_to_nonradiative_capture_eV": 1.06, "emission_peak_if_radiative_eV": 2.25, "emission_width_at_300_K_eV": 0.68}}}, "DD-RSH-CAM": {"method": {"name": "DD-RSH-CAM supercell at one k-point, with the atoms relaxed from where r²SCAN left them after a search in PBEsol, and also from where the other hybrid did, and corrected for its size", "program": "Our DFT code, after the semilocal runs in VASP 6.6.1, with our own scripts for the search, the relaxations and the size correction", "known_error": "As it's run here, against 9 measured levels of interstitials (all in Si or Ge), this method was 0.23 eV off on average, or 20% of the gap (54% at worst), and mostly too high, where guessing mid-gap is 26% off. Any that it didn't find in the gap (2) count as at its edge. That missed our pass mark, since it lacked over a fifth of the levels. It gave no value for 1 more. The tests of the method as it's run here weren't blind: the calculation, and our rules for which values count, were refined after results on those cases had been seen, though nothing was fitted to them."}, "values": {"host_band_gap_eV": 8.52, "stable_charges": [4, 3, 2, 1, -1, -3], "further_charges_may_be_stable": true, "transition_levels": [{"charges": "+4/+3", "above_valence_band_eV": 0.84, "below_conduction_band_eV": 7.68}, {"charges": "+3/+2", "above_valence_band_eV": 2.3, "below_conduction_band_eV": 6.22}, {"charges": "+2/+1", "above_valence_band_eV": 5.38, "below_conduction_band_eV": 3.14}, {"charges": "+1/-1", "above_valence_band_eV": 7.61, "below_conduction_band_eV": 0.92}, {"charges": "-1/-3", "above_valence_band_eV": 7.65, "below_conduction_band_eV": 0.87}], "capture_of_a_carrier": {"charge_before": 1, "captures": "hole", "zero_phonon_line_eV": 5.38, "relaxation_energy_eV": 1.35, "mean_phonon_energy_meV": 57, "huang_rhys_factor": 23.7, "classical_barrier_to_nonradiative_capture_eV": 2.99, "emission_peak_if_radiative_eV": 4.03, "emission_width_at_300_K_eV": 0.73}}}}, "formation_energy_from_the_elements_in_mid_gap": {"about": "The guest comes from its element at 0 K, and any atom that it replaces returns to its own, so no compound limits their chemical potentials. The Fermi level is in the middle of HSE06's gap, and each method has its own lowest charge there. The elements have r²SCAN's structures and magnetic orders in each method, but for weak moments and moves worth under 0.05 eV, and any change that r²SCAN found in a larger supercell is added in each. Unless it's noted otherwise, the r²SCAN and rev-vdW-DF2 values are VASP's, shifted by our DFT code's difference from it on single points in r²SCAN. The HSE06 value comes from the same code and supercells as its levels, with no dispersion forces. The rev-vdW-DF2 value comes from single points in VASP on r²SCAN's structures and spins, at each charge within 0.5 eV of the lowest in r²SCAN. HSE06's and rev-vdW-DF2's formation energies haven't been checked against measurements. HSE06's value rests on elemental Fe, and a hybrid is poorly suited to a magnetic metal.", "r²SCAN": {"program": "VASP, shifted towards our DFT code", "charge": 1, "energy_eV": 3.35}, "HSE06": {"program": "our DFT code", "charge": 1, "energy_eV": 2.78, "by_charge_with_fermi_level_at_valence_band_top_eV": {"+4": -5.29, "+3": -4.56, "+2": -3.74, "+1": -0.54, "0": 5.41, "−1": 11.63, "−3": 24.32}}, "rev-vdW-DF2": {"program": "VASP, shifted towards our DFT code", "charge": 1, "energy_eV": 3.81}, "agreement": {"on_the_sign": "they agree", "spread_eV": 1.03, "spread_as_percent_of_the_mean_size": 31}}, "explaining_quantities": {"about": "These are for the first supercell, and the charges that came out stable, except those whose energy is only an estimate. Each functional relaxes from the last one's structure, and stops once it's predicted to gain under 8 meV more (16 in r²SCAN, after its first step), so distances may be a few hundredths of an Å off its own minimum, or still the last one's. One k-point can split bonds that should be equal, by as much as 6% for a soft centre in a narrow gap, and so a splitting of that size doesn't show a real distortion. A guest's move off its site may be false too. Orbitals are Kohn–Sham ones at the supercell's one k-point, which misses the band edges, and count from that functional's own valence-band top with no correction for the cell's charge, so they aren't transition levels. The nearest atoms needn't all be bonded.", "host_band_edges_on_r²SCAN's_structure_with_the_mean_potentials_aligned": {"r²SCAN": {"valence_band_top_eV": 0.0, "conduction_band_bottom_eV": 5.5}, "HSE06": {"valence_band_top_eV": -0.74, "conduction_band_bottom_eV": 5.89}}, "host_static_permittivity_in_r²SCAN_principal_values": [11.8, 12.6, 12.6], "r²SCAN": {"moments_and_shares": "within VASP's atomic spheres", "by_charge": {"+4": {"nearest_atoms_Å": {"O": [1.85, 1.86, 1.86, 1.86, 2.2]}, "largest_move_of_a_host_atom_Å": 0.59, "the_cell's_moment_μB": 4, "moment_on_the_guest_μB": 3.17, "highest_filled_orbital": {"eV": -0.15, "percent_on_the_guest": 19}, "lowest_empty_orbital": {"eV": 1.34, "percent_on_the_guest": 77}}, "+3": {"is_settled": false, "nearest_atoms_Å": {"O": [2.03, 2.04, 2.04, 2.04, 2.04, 2.07]}, "largest_move_of_a_host_atom_Å": 0.34, "the_cell's_moment_μB": 1, "moment_on_the_guest_μB": 1.09, "highest_filled_orbital": {"eV": 0.49, "percent_on_the_guest": 73}, "lowest_empty_orbital": {"eV": 2.5, "percent_on_the_guest": 91}}, "+2": {"nearest_atoms_Å": {"O": [1.98, 1.98], "F": [2.24, 2.24, 2.3, 2.3, 2.31, 2.31]}, "largest_move_of_a_host_atom_Å": 0.31, "the_cell's_moment_μB": 4, "moment_on_the_guest_μB": 3.59, "highest_filled_orbital": {"eV": 1.54, "percent_on_the_guest": 87}, "lowest_empty_orbital": {"eV": 2.5, "percent_on_the_guest": 86}}, "+1": {"no_atom_moved_in_this_functional": true, "nearest_atoms_Å": {"O": [2.12, 2.12], "F": [2.29, 2.29, 2.3, 2.3, 2.3, 2.31]}, "largest_move_of_a_host_atom_Å": 0.17, "the_cell's_moment_μB": 3, "moment_on_the_guest_μB": 2.91, "highest_filled_orbital": {"eV": 2.86, "percent_on_the_guest": 85}, "lowest_empty_orbital": {"eV": 5.49, "percent_on_the_guest": 1}}, "0": {"nearest_atoms_Å": {"O": [2.27, 2.28, 2.28, 2.32, 2.33, 2.34], "F": [2.64], "Y": [2.67, 2.67, 2.68, 2.69, 2.69]}, "largest_move_of_a_host_atom_Å": 0.22, "the_cell's_moment_μB": 2, "moment_on_the_guest_μB": 2.15, "highest_filled_orbital": {"eV": 4.47, "percent_on_the_guest": 79}, "lowest_empty_orbital": {"eV": 5.55, "percent_on_the_guest": 2}}, "-1": {"nearest_atoms_Å": {"O": [2.16, 2.22, 2.36, 2.49, 2.63], "Y": [2.54, 2.57, 2.62, 2.68], "F": [2.68, 2.7]}, "largest_move_of_a_host_atom_Å": 0.21, "the_cell's_moment_μB": 3, "moment_on_the_guest_μB": 2.38, "highest_filled_orbital": {"eV": 4.56, "percent_on_the_guest": 27}, "lowest_empty_orbital": {"eV": 5.54, "percent_on_the_guest": 23}}, "-2": {"nearest_atoms_Å": {"O": [2.16, 2.17, 2.17, 2.69, 2.69], "Y": [2.49, 2.6, 2.61, 2.7], "F": [2.54]}, "largest_move_of_a_host_atom_Å": 0.25, "the_cell's_moment_μB": 4, "moment_on_the_guest_μB": 2.38, "highest_filled_orbital": {"eV": 4.52, "percent_on_the_guest": 5}, "lowest_empty_orbital": {"eV": 5.34, "percent_on_the_guest": 16}}, "-3": {"nearest_atoms_Å": {"O": [2.14, 2.15, 2.16], "Y": [2.49, 2.6, 2.62], "F": [2.53]}, "largest_move_of_a_host_atom_Å": 0.27, "the_cell's_moment_μB": 3, "moment_on_the_guest_μB": 2.35, "highest_filled_orbital": {"eV": 4.48, "percent_on_the_guest": 3}, "lowest_empty_orbital": {"eV": 5.33, "percent_on_the_guest": 31}}, "-4": {"nearest_atoms_Å": {"O": [2.13, 2.13, 2.15], "Y": [2.44, 2.57, 2.59], "F": [2.55]}, "largest_move_of_a_host_atom_Å": 0.29, "the_cell's_moment_μB": 2, "moment_on_the_guest_μB": 2.02, "highest_filled_orbital": {"eV": 4.49, "percent_on_the_guest": 14}, "lowest_empty_orbital": {"eV": 5.66, "percent_on_the_guest": 45}}}}, "HSE06": {"moments_and_shares": "Hirshfeld's and Voronoi's, in our DFT code", "by_charge": {"+4": {"nearest_atoms_Å": {"O": [1.83, 1.84, 1.85, 1.85, 2.17]}, "largest_move_of_a_host_atom_Å": 0.61, "the_cell's_moment_μB": 4, "moment_on_the_guest_μB": 3.31, "highest_filled_orbital": {"eV": -0.19, "percent_on_the_guest": 0}, "lowest_empty_orbital": {"eV": 3.03, "percent_on_the_guest": 71}}, "+3": {"nearest_atoms_Å": {"O": [2.08, 2.09, 2.09, 2.09, 2.1, 2.12]}, "largest_move_of_a_host_atom_Å": 0.31, "the_cell's_moment_μB": 5, "moment_on_the_guest_μB": 4.06, "highest_filled_orbital": {"eV": 0.12, "percent_on_the_guest": 15}, "lowest_empty_orbital": {"eV": 3.29, "percent_on_the_guest": 75}}, "+2": {"nearest_atoms_Å": {"O": [1.99, 1.99], "F": [2.24, 2.24, 2.3, 2.3, 2.3, 2.3]}, "largest_move_of_a_host_atom_Å": 0.3, "the_cell's_moment_μB": 4, "moment_on_the_guest_μB": 3.59, "highest_filled_orbital": {"eV": 0.79, "percent_on_the_guest": 76}, "lowest_empty_orbital": {"eV": 4.51, "percent_on_the_guest": 75}}, "+1": {"nearest_atoms_Å": {"O": [2.14, 2.15], "F": [2.3, 2.3, 2.3, 2.3, 2.3, 2.31]}, "largest_move_of_a_host_atom_Å": 0.15, "the_cell's_moment_μB": 3, "moment_on_the_guest_μB": 2.84, "highest_filled_orbital": {"eV": 2.78, "percent_on_the_guest": 81}, "lowest_empty_orbital": {"eV": 6.64, "percent_on_the_guest": 1}}, "0": {"nearest_atoms_Å": {"O": [2.28, 2.29, 2.29, 2.32, 2.33, 2.34], "F": [2.64], "Y": [2.66, 2.66, 2.67, 2.68, 2.68]}, "largest_move_of_a_host_atom_Å": 0.22, "the_cell's_moment_μB": 2, "moment_on_the_guest_μB": 2.12, "highest_filled_orbital": {"eV": 4.72, "percent_on_the_guest": 74}, "lowest_empty_orbital": {"eV": 6.7, "percent_on_the_guest": 2}}, "-1": {"nearest_atoms_Å": {"O": [2.15, 2.17, 2.27, 2.61], "F": [2.37], "Y": [2.51, 2.63, 2.64, 2.69, 2.69]}, "largest_move_of_a_host_atom_Å": 0.27, "the_cell's_moment_μB": 3, "moment_on_the_guest_μB": 2.67, "highest_filled_orbital": {"eV": 5.0, "percent_on_the_guest": 29}, "lowest_empty_orbital": {"eV": 6.77, "percent_on_the_guest": 6}}, "-3": {"nearest_atoms_Å": {"O": [2.16, 2.16, 2.22, 2.66], "F": [2.46], "Y": [2.54, 2.62, 2.64, 2.68, 2.69]}, "largest_move_of_a_host_atom_Å": 0.3, "the_cell's_moment_μB": 3, "moment_on_the_guest_μB": 2.65, "highest_filled_orbital": {"eV": 5.04, "percent_on_the_guest": 4}, "lowest_empty_orbital": {"eV": 6.73, "percent_on_the_guest": 23}}}}, "DD-RSH-CAM": {"moments_and_shares": "Hirshfeld's and Voronoi's, in our DFT code", "by_charge": {"+4": {"nearest_atoms_Å": {"O": [1.85, 1.86, 1.86, 1.86, 2.09]}, "largest_move_of_a_host_atom_Å": 0.62, "the_cell's_moment_μB": 4, "moment_on_the_guest_μB": 3.94, "highest_filled_orbital": {"eV": -0.13, "percent_on_the_guest": 3}, "lowest_empty_orbital": {"eV": 3.82, "percent_on_the_guest": 22}}, "+3": {"nearest_atoms_Å": {"O": [2.05, 2.06, 2.06, 2.07, 2.07, 2.09]}, "largest_move_of_a_host_atom_Å": 0.36, "the_cell's_moment_μB": 5, "moment_on_the_guest_μB": 4.32, "highest_filled_orbital": {"eV": 0.12, "percent_on_the_guest": 1}, "lowest_empty_orbital": {"eV": 6.55, "percent_on_the_guest": 63}}, "+2": {"nearest_atoms_Å": {"O": [2.01, 2.01], "F": [2.21, 2.22, 2.28, 2.28, 2.28, 2.28]}, "largest_move_of_a_host_atom_Å": 0.29, "the_cell's_moment_μB": 4, "moment_on_the_guest_μB": 3.7, "highest_filled_orbital": {"eV": 0.41, "percent_on_the_guest": 70}, "lowest_empty_orbital": {"eV": 7.87, "percent_on_the_guest": 44}}, "+1": {"nearest_atoms_Å": {"O": [2.17, 2.18], "F": [2.29, 2.29, 2.29, 2.29, 2.3, 2.3]}, "largest_move_of_a_host_atom_Å": 0.13, "the_cell's_moment_μB": 3, "moment_on_the_guest_μB": 2.91, "highest_filled_orbital": {"eV": 3.11, "percent_on_the_guest": 82}, "lowest_empty_orbital": {"eV": 8.51, "percent_on_the_guest": 0}}, "-1": {"nearest_atoms_Å": {"O": [2.17, 2.19, 2.25], "F": [2.36], "Y": [2.52, 2.64, 2.64, 2.69, 2.7]}, "largest_move_of_a_host_atom_Å": 0.29, "the_cell's_moment_μB": 3, "moment_on_the_guest_μB": 2.91, "highest_filled_orbital": {"eV": 5.83, "percent_on_the_guest": 30}, "lowest_empty_orbital": {"eV": 8.7, "percent_on_the_guest": 1}}, "-3": {"nearest_atoms_Å": {"O": [2.15, 2.16, 2.23], "F": [2.4], "Y": [2.52, 2.64, 2.66, 2.68]}, "largest_move_of_a_host_atom_Å": 0.31, "the_cell's_moment_μB": 3, "moment_on_the_guest_μB": 2.9, "highest_filled_orbital": {"eV": 5.79, "percent_on_the_guest": 9}, "lowest_empty_orbital": {"eV": 8.77, "percent_on_the_guest": 3}}}}}, "structure": {"host": {"relaxed_in": "r²SCAN", "relaxed_by": "our DFT code", "cell": {"a": 3.796, "c": 18.899}, "sites": [["Y", "6c", 0, 0, 0.2415], ["O", "6c", 0, 0, 0.1213], ["F", "6c", 0, 0, 0.3695]], "starting_structure": "a measured one from the Crystallography Open Database"}, "defect_in_r²SCAN": {"supercell_vectors_Å": [[7.592, -6.575, 0.0], [-7.592, -2.192, 6.3], [-1.898, -7.671, -6.3]], "the_16_nearest_atoms_from_the_guest_by_charge_Å": {"+4": [["O", 1.39, 0.83, -0.89], ["O", -0.04, -1.62, -0.91], ["O", -1.5, -0.74, 0.8], ["O", -0.09, 1.67, 0.81], ["O", 1.73, -1.01, 0.9], ["O", -2.0, 1.18, -0.92], ["F", 0.1, -0.08, 2.73], ["F", -0.32, 0.21, -2.73], ["Y", 1.96, 1.14, 1.69], ["Y", -0.01, -2.26, 1.72], ["Y", 2.01, -1.18, -1.64], ["Y", -2.13, -0.97, -1.66], ["Y", -0.2, 2.35, -1.68], ["Y", -2.16, 1.27, 1.54], ["O", -0.1, -4.21, 0.79], ["O", 3.63, 2.2, 0.77]], "+3, not settled": [["O", 0.0, 1.85, 0.85], ["O", 0.0, -1.86, -0.84], ["O", 1.61, -0.93, 0.85], ["O", -1.61, -0.93, 0.85], ["O", 1.61, 0.93, -0.84], ["O", -1.63, 0.94, -0.84], ["F", -0.02, 0.01, -2.67], ["F", 0.0, 0.0, 2.69], ["Y", 1.98, -1.15, -1.58], ["Y", -1.99, -1.14, -1.59], ["Y", -1.98, 1.14, 1.61], ["Y", 0.0, 2.29, -1.6], ["Y", 1.98, 1.14, 1.61], ["Y", 0.0, -2.29, 1.62], ["O", 0.0, 4.33, -0.81], ["O", 0.0, -4.33, 0.83]], "+2": [["O", -0.02, -0.01, -1.98], ["O", 0.03, 0.01, 1.98], ["F", -1.88, -1.05, 0.59], ["F", 1.89, 1.07, -0.58], ["F", -0.01, 2.21, 0.63], ["F", 0.0, -2.22, -0.63], ["F", -1.89, 1.14, -0.66], ["F", 1.9, -1.14, 0.65], ["Y", -2.01, 1.17, 1.77], ["Y", 2.02, -1.17, -1.77], ["Y", -0.02, 2.33, -1.79], ["Y", 0.02, -2.33, 1.8], ["Y", -2.03, -1.18, -1.81], ["Y", 2.04, 1.18, 1.81], ["O", -1.91, -3.28, 2.29], ["O", 1.91, 3.28, -2.29]], "+1": [["O", 0.0, -0.01, -2.12], ["O", 0.0, -0.01, 2.12], ["F", 1.9, -1.1, 0.65], ["F", -1.9, 1.09, -0.66], ["F", -0.01, 2.2, 0.67], ["F", -1.91, -1.11, 0.65], ["F", 1.9, 1.11, -0.65], ["F", 0.0, -2.21, -0.65], ["Y", 1.97, 1.13, 1.77], ["Y", -1.97, 1.14, 1.77], ["Y", 1.97, -1.15, -1.76], ["Y", -1.97, -1.15, -1.77], ["Y", 0.0, 2.28, -1.77], ["Y", 0.0, -2.29, 1.77], ["O", 3.8, 0.0, -2.29], ["O", 1.9, 3.29, 2.3]], "0": [["O", -0.01, 2.11, 0.83], ["O", 1.84, -1.06, 0.82], ["O", -1.85, -1.06, 0.82], ["O", 0.0, -2.14, -0.89], ["O", 1.86, 1.08, -0.9], ["O", -1.87, 1.08, -0.9], ["F", 0.0, 0.0, 2.64], ["Y", 0.0, -2.23, 1.47], ["Y", 1.93, 1.12, 1.47], ["Y", -1.94, 1.12, 1.47], ["Y", 0.0, 2.21, -1.54], ["Y", -1.91, -1.11, -1.54], ["Y", 1.92, -1.1, -1.54], ["F", -0.01, -0.01, -2.72], ["F", -1.95, 1.11, 3.84], ["F", -0.01, -2.25, 3.84]], "-1": [["O", 1.68, 1.03, -0.88], ["O", 1.7, -1.14, 0.88], ["O", -0.2, 2.17, 0.89], ["O", -0.21, -2.32, -0.89], ["Y", 1.71, 1.07, 1.54], ["Y", 1.7, -1.19, -1.51], ["Y", -0.26, 2.15, -1.48], ["O", -2.21, 1.09, -0.89], ["Y", -0.26, -2.24, 1.46], ["F", -0.28, -0.04, -2.67], ["F", -0.27, -0.07, 2.68], ["O", -2.24, -1.22, 0.92], ["Y", -2.12, 1.01, 1.43], ["Y", -2.1, -1.13, -1.41], ["O", 3.58, 2.14, 0.87], ["O", 3.57, -2.26, -0.87]], "-2": [["O", 1.64, -1.19, 0.76], ["O", 1.67, 0.97, -0.99], ["O", -0.21, 2.01, 0.77], ["Y", 1.78, 1.03, 1.42], ["F", -0.32, -0.18, 2.51], ["Y", -0.28, 2.0, -1.65], ["Y", 1.61, -1.24, -1.64], ["O", -2.26, 1.03, -1.03], ["O", -0.25, -2.47, -1.04], ["Y", -0.29, -2.35, 1.29], ["Y", -2.18, 0.95, 1.3], ["O", -2.26, -1.28, 0.79], ["Y", -2.06, -1.19, -1.52], ["F", -0.27, -0.17, -2.87], ["F", 1.67, 0.94, 3.71], ["O", 3.61, 2.06, 0.72]], "-3": [["O", 1.61, -1.19, 0.75], ["O", -0.22, 1.99, 0.76], ["O", 1.65, 0.96, -1.01], ["Y", 1.78, 1.04, 1.4], ["F", -0.37, -0.22, 2.5], ["Y", -0.3, 1.97, -1.68], ["Y", 1.6, -1.25, -1.66], ["Y", -0.32, -2.36, 1.26], ["Y", -2.19, 0.95, 1.29], ["O", -0.27, -2.48, -1.07], ["O", -2.28, 1.03, -1.04], ["O", -2.28, -1.29, 0.77], ["Y", -2.07, -1.18, -1.53], ["F", -0.28, -0.17, -2.9], ["F", 1.64, 0.94, 3.68], ["O", 3.61, 2.05, 0.7]], "-4": [["O", -0.25, 1.97, 0.76], ["O", 1.58, -1.23, 0.74], ["O", 1.62, 0.94, -1.06], ["Y", 1.74, 0.99, 1.39], ["F", -0.46, -0.28, 2.49], ["Y", -0.38, 1.91, -1.68], ["Y", 1.5, -1.3, -1.66], ["Y", -0.44, -2.34, 1.2], ["Y", -2.23, 0.82, 1.23], ["O", -2.38, 1.0, -1.08], ["O", -0.35, -2.58, -1.13], ["Y", -2.11, -1.21, -1.47], ["F", -0.36, -0.21, -2.91], ["O", -2.5, -1.41, 0.81], ["F", 1.55, 0.87, 3.67], ["O", 3.56, 2.0, 0.68]]}}}, "notes": {"on all the methods": ["Charges from +4 to −4 were calculated, in a supercell of 66 atoms whose images lie 10.0 Å apart. There, at one mean-value k-point, away from Γ, VASP relaxed 189 defect structures with PBEsol, and then, with r²SCAN, the best at each charge that the defect held. A relaxation stops, often at its first step in the second functional, once it is predicted to gain under 4 meV more in the first or 8 meV in the second (16 after its first step), and that gain is counted. One that runs out of steps may have up to 50 meV left. The size correction (after Kumagai and Oba) uses a static permittivity of 11.8 to 12.6 by axis. Of the structures in PBEsol, 108 began from random places, at charges of +4, +3, +2, +1, 0, −1, −2, −3 and −4, and two of these came to no usable end. Where PBEsol left other forms near the best there, the lowest few were relaxed in r²SCAN too. Last, 19 in PBEsol began from the best structure of a nearby charge, which led to a lower state at a charge of −3 and −4. That stage, with its finds carried to nearby charges, lowered the first supercell's own state by 0.42 eV at +2, 0.09 eV at +1, 0.07 eV at −3 and 0.12 eV at −4. Afterwards the best structure was relaxed again in r²SCAN with another net moment: 3 μB at +3, 5 μB at +3 and 3 μB at −1. Such starting structures were picked by the spins that a hybrid or a second code had found in a first pass, by close d orbitals, or by the next charge's new spin. That gave a lower state, in the first supercell by 0.23 eV at −1 (from 1 to 3 μB).", "With r²SCAN, VASP also ran the states that are stable or nearly so in a larger supercell, of 132 atoms whose images lie 12.8 Å apart, but at a charge of −4, a carrier that was held in the first cell didn't stay localised there by our test, which can be too strict. So they all keep the first cell's energies, of which that state's is less sure than usual.", "No charge more positive than +4 was calculated, though it may reach one, so a level may be missing, and the formation energy too high.", "Only its likeliest places and some random ones were calculated, so a lower one may have been missed.", "A guest that takes a host atom's site, and leaves that atom between the others, can count as this defect too, but the search often misses such forms. The values aren't compared with those of the two as separate defects, which may cost less.", "Only the nearest neighbours are listed, so longer bonds may be left out.", "Every value leaves out spin–orbit coupling, which in r²SCAN hardly changes the host's gap.", "The host was relaxed with its symmetry kept. On a coarser k-mesh that both codes took, VASP's gap with the supercell's PAW files differs from our DFT code's in HSE06 by −0.002 eV (+0.0%), and in DD-RSH-CAM by +0.013 eV (+0.2%).", "DD-RSH-CAM's share of exact exchange comes from the electronic permittivity in r²SCAN, and wasn't made self-consistent.", "The search can still miss a lower structure. In 91 settled defects of a random sample, twelve further random starting structures at each charge that they held lowered the least energy at some Fermi level by over 0.1 eV in 11, in r²SCAN's first supercell. The median of those falls was 0.4 eV (17% of the gap), and the largest 1.9 eV. Counting unstable charges too, 27 of 424 states fell by over 0.1 eV. This record's values include no such further random structures.", "At a charge of +2, +1, −3 and −4, the search's last stage replaced its earlier state, for a gain of under 0.5 eV. That earlier state could still be the lower in a larger supercell or a hybrid.", "To scale any error here, 0.1 eV is 1.5% of this crystal's gap in HSE06. The tests and other runs of ours that the methods' notes cite mostly used earlier builds of the programs."], "on r²SCAN": ["At a charge of +3, HSE06's search found another spin lower, by up to 0.40 eV. That may not have been run or counted in r²SCAN, so its energy there may be too high, and a level wrong or missing.", "Aligned by the mean electrostatic potential, HSE06's valence-band top lies 0.74 eV below r²SCAN's, and its conduction-band bottom 0.39 eV above r²SCAN's, whose gap is 5.50 eV with the supercell's settings. Unless it is said below, a deep level stays put while those edges move, so its depth changes by that edge's shift.", "At a charge of +2, with four unpaired electrons and 91% of the atoms' spin on one Fe, it has 2 O at 1.98 Å and 6 F at 2.24 to 2.31 Å. At a charge of +1, with three unpaired electrons and 92% of the atoms' spin on one Fe, it has 2 O at 2.12 Å and 6 F at 2.30 Å. At a charge of +3, with one unpaired electron and 88% of the atoms' spin on one Fe, it has 6 O at 2.03 to 2.07 Å. At a charge of +4, with four unpaired electrons and 82% of the atoms' spin on one Fe, it has 5 O at 1.85 to 2.20 Å. At a charge of 0, with two unpaired electrons and 83% of the atoms' spin on one Fe, it has 6 O at 2.27 to 2.34 Å, 2 F at 2.64 to 2.72 Å and 6 Y at 2.67 to 2.70 Å.", "Of that relaxation, 0.44 eV is the correction for the cell's size, mostly for the ions' polarisation beyond it. The motion and its forces are only those within the cell. By the forces that set off that motion, the phonons' mean energy is 54 meV, and so the Huang–Rhys factor is 21. That makes the band 0.58 eV wide at half its height in the cold, and 0.66 eV at 300 K. The two states' parabolas cross 1.5 eV up, which is the classical barrier to capture without light. Any error in HSE06's gap passes into these energies. Stiff modes rule the phonons' mean energy, so the Huang–Rhys factor is a lower bound. This isn't the light of a transition within Fe's own d or f shells, which wasn't calculated. The electron is taken from its band's edge, though by this method it first traps itself in this crystal, by perhaps 0.66 eV, which would lower the zero-phonon line by as much. In our tests of an earlier version of this method in GaN, emission peaks were 0.15 to 0.9 eV too low, or 4 to 26% of its gap.", "Where Fe has a partly filled d or f shell, its levels are less sure, since r²SCAN misplaces such a shell. The spin isn't settled, since with three unpaired electrons the charge of +3 lies only about 0.01 eV higher than with one. That near the conduction-band bottom, and at so high a charge, (−3/−4) may not lie in the gap at all, given the error of the correction for the cell's size. The search stops at a charge of −4, though the defect may have room for more electrons. So a level may be missing, and the formation energy too high where the Fermi level is high.", "With the Fermi level less than 1.44 eV above the valence-band top its energy is below zero, so it would form until it had pushed the Fermi level back.", "The size correction reaches 3.0 eV, so the energy at a charge of +4 and +3 is less sure. The level (−1/−2) lies inside r²SCAN's own conduction band, and would leave the gap if it moved with that edge to HSE06's. The level (−2/−3) lies inside r²SCAN's own conduction band, and would leave the gap if it moved with that edge to HSE06's. The level (−3/−4) lies inside r²SCAN's own conduction band, and would leave the gap if it moved with that edge to HSE06's. By this method, the last hole at a charge of +4 is bound hardly more deeply, if at all, than one that traps itself in the perfect crystal, which gains 0.97 eV with its self-interaction avoided. So it may belong or pass to the host, and that charge may not be stable. By this method, the last electron at a charge of −1, −2, −3 and −4 is bound hardly more deeply, if at all, than one that traps itself in the perfect crystal, which gains perhaps 0.66 eV with its self-interaction avoided. So it may belong or pass to the host, and those charges may not be stable. The charges −1 and −2 are stable by 0.02 eV at most, which is within this method's error, so they may not all be stable. Its structure at a charge of −1, −2, −3 and −4 isn't described here, and may differ by bonds that are broken or made. HSE06 often makes so wide a gap too narrow, by a few tenths of an eV or, in the widest, by over 2 eV, so levels may lie further from one edge or both than is given, and one just inside the true gap may be missed. The edges' error also passes into the formation energies of charged states, and of those with a shallow or localised carrier.", "The chemical potentials rest on energies at 0 K in r²SCAN, by our DFT code, of the elements, the host and any competing phases, each relaxed within its symmetry and searched for lower magnetic states in small cells. Those phases were picked from lists of known and predicted crystals by earlier calculations and learned potentials' estimates, so one may have been missed. Unmeasured cells that seem to be only the host with a little of the guest weren't counted."], "on HSE06": ["Our DFT code then relaxed the perfect cell and 20 of the defect's structures in HSE06, on the same lattice. The perfect cell's atoms moved by up to 0.01 Å, which gained 0.02 eV, and the defect's structures were given the same moves beforehand. The valence-band top and the gap of 6.64 eV are HSE06's by our DFT code for the crystal's own cell, whose atoms were relaxed likewise, but on a k-mesh and with its symmetry kept. That hardly changed the gap.", "At each structure's end our DFT code searched for a lower electronic state, with the net spin free. The atoms were held in that search, so it can miss a state that is lower only once they have moved. At a charge of +3 the state that counts is that search's, with five unpaired electrons, and lies 0.40 eV below the state with one unpaired electron from which the search began, which is part of its gain on relaxing.", "At a charge of −1 the defect was also relaxed from the structure and spin that it has in DD-RSH-CAM, which gave the state that counts, whose gain on relaxing is from there. At a charge of 0 the defect was also relaxed from the structure and spin that it has in DD-RSH-CAM, which gave no clearly lower state that it holds tightly.", "As the Fermi level rises through the gap, the defect's charge goes from +4 to +3, then +2, then +1, then 0, then −1, then −3. (+4/+3) lies 0.72 eV above the valence-band top and 5.92 eV below the conduction-band bottom. (+3/+2) lies 0.82 eV above the valence-band top and 5.82 eV below the conduction-band bottom. (+2/+1) lies 3.20 eV above the valence-band top and 3.44 eV below the conduction-band bottom. (+1/0) lies 5.95 eV above the valence-band top and 0.69 eV below the conduction-band bottom. (0/−1) lies 6.22 eV above the valence-band top and 0.41 eV below the conduction-band bottom. (−1/−3) lies 6.34 eV above the valence-band top and 0.29 eV below the conduction-band bottom. It takes more than one electron at once, but there the charge −2 lies 0.03 eV higher, so near that a negative U isn't shown.", "Counting from the valence-band top, the study from r²SCAN's energies, in the same gap, has (+4/+3) at 0.84 eV; (+3/+2) at 1.12 eV; (+2/+1) at 2.90 eV; (+1/0) at 5.51 eV; (0/−1) at 6.23 eV; (−1/−2) at 6.26 eV; (−2/−3) at 6.29 eV; (−3/−4) at 6.60 eV.", "At a charge of +2, with four unpaired electrons and 90% of the atoms' spin on one Fe, it has 2 O at 1.99 Å and 6 F at 2.24 to 2.30 Å. At a charge of +3, with five unpaired electrons and 81% of the atoms' spin on one Fe, it has 6 O at 2.08 to 2.12 Å. At a charge of +1, with three unpaired electrons and 94% of the atoms' spin on one Fe, it has 2 O at 2.14 Å and 6 F at 2.30 Å. At a charge of +4, with four unpaired electrons and 83% of the atoms' spin on one Fe, it has 5 O at 1.83 to 2.17 Å. At a charge of 0, with two unpaired electrons and 85% of the atoms' spin on one Fe, it has 6 O at 2.28 to 2.34 Å, 2 F at 2.64 to 2.71 Å and 6 Y at 2.67 Å.", "The defect's own relaxation in HSE06 gained 0.04 eV at +4, 0.42 eV at +3, 0.01 eV at +2, 0.02 eV at +1, 0.00 eV at 0, 0.05 eV at −1, 0.07 eV at −2, 0.06 eV at −3 and 0.02 eV at −4.", "At a charge of +2 the defect can capture an electron from the conduction-band bottom, which frees 3.44 eV. The atoms then move, by 2.0 amu^½ Å in mass-weighted distance, and give 1.19 eV to phonons, so the emission peaks at 2.25 eV. Of that relaxation, 0.46 eV is the correction for the cell's size, mostly for the ions' polarisation beyond it. The motion and its forces are only those within the cell. By the forces that set off that motion, the phonons' mean energy is 55 meV, and so the Huang–Rhys factor is 22. That makes the band 0.60 eV wide at half its height in the cold, and 0.68 eV at 300 K. The two states' parabolas cross 1.1 eV up, which is the classical barrier to capture without light. Any error in HSE06's gap passes into these energies. Stiff modes rule the phonons' mean energy, so the Huang–Rhys factor is a lower bound. This isn't the light of a transition within Fe's own d or f shells, which wasn't calculated. This hybrid's light, as it's calculated here, wasn't checked against measurement.", "Where Fe has a partly filled d or f shell, its levels are less sure, since its starting structures and spins come from semilocal functionals, and a hybrid too can misplace such a shell. That near the conduction-band bottom, and at so high a charge, (−1/−3) may not lie in the gap at all, given the error of the correction for the cell's size.", "The charge +3 is stable by only 0.05 eV, which is within this method's error, so it may not be stable at all. In the study in r²SCAN, the last hole at a charge of +4 is bound hardly more deeply, if at all, than one that traps itself in the perfect crystal, which gains 0.97 eV with its self-interaction avoided. So it may belong or pass to the host, and that charge may not be stable. In the study in r²SCAN, the last electron at a charge of −1 and −3 is bound hardly more deeply, if at all, than one that traps itself in the perfect crystal, which gains perhaps 0.66 eV with its self-interaction avoided. So it may belong or pass to the host, and those charges may not be stable. HSE06 often makes so wide a gap too narrow, by a few tenths of an eV or, in the widest, by over 2 eV, so levels may lie further from one edge or both than is given, and one just inside the true gap may be missed.", "The search was cut short on the side of more negative charges, so one that isn't counted may be stable near the conduction band."], "on DD-RSH-CAM": ["Our DFT code then relaxed the perfect cell and 19 of the defect's structures in DD-RSH-CAM, on the same lattice. The perfect cell's atoms moved by up to 0.01 Å, which gained 0.02 eV, and the defect's structures were given the same moves beforehand. The valence-band top and the gap of 8.52 eV are DD-RSH-CAM's by our DFT code for the crystal's own cell, whose atoms were relaxed likewise, but on a k-mesh and with its symmetry kept. That hardly changed the gap. DD-RSH-CAM's share of exact exchange falls from 100% at short range to 31% at long range, which is the inverse of the crystal's electronic permittivity, and is half way between at 0.3 Å.", "At each structure's end our DFT code searched for a lower electronic state, with the net spin free. The atoms were held in that search, so it can miss a state that is lower only once they have moved. At a charge of +3 the state that counts is that search's, with five unpaired electrons, and lies 2.04 eV below the state with one unpaired electron from which the search began, which is part of its gain on relaxing. At a charge of −1 the state that counts is that search's, with three unpaired electrons, and lies 0.91 eV below the state with one unpaired electron from which the search began, which is part of its gain on relaxing.", "At a charge of 0 the defect was also relaxed from the structure and spin that it has in HSE06, which gave no clearly lower state that it holds tightly.", "As the Fermi level rises through the gap, the defect's charge goes from +4 to +3, then +2, then +1, then −1, then −3. (+4/+3) lies 0.84 eV above the valence-band top and 7.68 eV below the conduction-band bottom. (+3/+2) lies 2.30 eV above the valence-band top and 6.22 eV below the conduction-band bottom. (+2/+1) lies 5.38 eV above the valence-band top and 3.14 eV below the conduction-band bottom. (+1/−1) lies 7.61 eV above the valence-band top and 0.92 eV below the conduction-band bottom. It takes more than one electron at once (negative U), and there the charge 0 lies 0.11 eV higher. (−1/−3) lies 7.65 eV above the valence-band top and 0.87 eV below the conduction-band bottom. It takes more than one electron at once, but there the charge −2 lies 0.03 eV higher, so near that a negative U isn't shown.", "Counting from the valence-band top, the study from r²SCAN's energies, in HSE06's gap of 6.6 eV, has (+4/+3) at 0.84 eV; (+3/+2) at 1.12 eV; (+2/+1) at 2.90 eV; (+1/0) at 5.51 eV; (0/−1) at 6.23 eV; (−1/−2) at 6.26 eV; (−2/−3) at 6.29 eV; (−3/−4) at 6.60 eV.", "At a charge of +2, with four unpaired electrons and 93% of the atoms' spin on one Fe, it has 2 O at 2.01 Å and 6 F at 2.21 to 2.28 Å. At a charge of +3, with five unpaired electrons and 86% of the atoms' spin on one Fe, it has 6 O at 2.05 to 2.09 Å. At a charge of +1, with three unpaired electrons and 94% of the atoms' spin on one Fe, it has 2 O at 2.18 Å and 6 F at 2.29 Å. At a charge of +4, with four unpaired electrons and 90% of the atoms' spin on one Fe, it has 5 O at 1.85 to 2.09 Å. At a charge of −1, with three unpaired electrons and 87% of the atoms' spin on one Fe, it has 3 O at 2.17 to 2.25 Å, 1 F at 2.36 Å and 2 Y at 2.52 to 2.64 Å.", "The defect's own relaxation in DD-RSH-CAM gained 0.13 eV at +4, 2.14 eV at +3, 0.03 eV at +2, 0.03 eV at +1, 0.43 eV at 0, 1.36 eV at −1, 0.19 eV at −2, 0.19 eV at −3 and 0.14 eV at −4.", "At a charge of +1 the defect can capture a hole from the valence-band top, which frees 5.38 eV. The atoms then move, by 2.0 amu^½ Å in mass-weighted distance, and give 1.35 eV to phonons, so the emission peaks at 4.03 eV. Of that relaxation, 0.56 eV is the correction for the cell's size, mostly for the ions' polarisation beyond it. The motion and its forces are only those within the cell. By the forces that set off that motion, the phonons' mean energy is 57 meV, and so the Huang–Rhys factor is 24. That makes the band 0.66 eV wide at half its height in the cold, and 0.73 eV at 300 K. The two states' parabolas cross 3.0 eV up, which is the classical barrier to capture without light. Any error in DD-RSH-CAM's gap passes into these energies. Stiff modes rule the phonons' mean energy, so the Huang–Rhys factor is a lower bound. This isn't the light of a transition within Fe's own d or f shells, which wasn't calculated. This hybrid's light, as it's calculated here, wasn't checked against measurement.", "Where Fe has a partly filled d or f shell, its levels are less sure, since its starting structures and spins come from semilocal functionals, and a hybrid too can misplace such a shell.", "In the study in r²SCAN, the last hole at a charge of +4 is bound hardly more deeply, if at all, than one that traps itself in the perfect crystal, which gains 0.97 eV with its self-interaction avoided. So it may belong or pass to the host, and that charge may not be stable. In the study in r²SCAN, the last electron at a charge of −3 is bound hardly more deeply, if at all, than one that traps itself in the perfect crystal, which gains perhaps 0.66 eV with its self-interaction avoided. So it may belong or pass to the host, and that charge may not be stable. In our tests on oxides of Zn, Cd or main-group metals, DD-RSH-CAM's gap was usually wider than the measured one, in nine of them by 0.7 eV on average. So this gap may be too wide, and levels may lie nearer one edge or both than is given.", "The search was cut short on the side of more negative charges, so one that isn't counted may be stable near the conduction band."]}, "run_times": ["HSE06 single point, with a search for lower states, in our DFT code, 2 runs (66 to 67 atoms): 251 to 351 s each on 8 vCPUs (AMD EPYC, Intel Xeon).", "HSE06 relaxation, with a search for lower states, in our DFT code, 22 runs (66 to 67 atoms): 174 to 4,907 s each on 8 vCPUs (AMD EPYC, Intel Xeon).", "HSE06 band edges of the host in our DFT code (6 atoms): 12 s on 16 vCPUs (AMD EPYC).", "HSE06 relaxation of the host's own cell in our DFT code (6 atoms): 43 s on 8 vCPUs (AMD EPYC).", "HSE06 band edges of the host in our DFT code (6 atoms): 22 s on 8 vCPUs (AMD EPYC).", "DD-RSH-CAM single point, with a search for lower states, in our DFT code, 2 runs (66 to 67 atoms): 415 to 1,449 s each on 8 vCPUs (AMD EPYC).", "DD-RSH-CAM relaxation, with a search for lower states, in our DFT code, 21 runs (66 to 67 atoms): 368 to 12,973 s each on 8 vCPUs (AMD EPYC, Intel Xeon).", "DD-RSH-CAM band edges of the host in our DFT code (6 atoms): 27 s on 16 vCPUs (AMD EPYC).", "DD-RSH-CAM relaxation of the host's own cell in our DFT code (6 atoms): 59 s on 8 vCPUs (AMD EPYC).", "DD-RSH-CAM band edges of the host in our DFT code (6 atoms): 104 s on 8 vCPUs (Intel Xeon).", "HSE06 single point of a reference in our DFT code (1 atoms): 72 s on 8 vCPUs (AMD EPYC).", "r²SCAN single point, with a search for lower states, in our DFT code, 10 runs (66 to 67 atoms): 31 to 274 s each on 8 vCPUs (AMD EPYC, Intel Xeon).", "r²SCAN single point of a reference in our DFT code (1 atoms): 4 s on 8 vCPUs (AMD EPYC)."]}